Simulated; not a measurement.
{"formula": "SrAl4O7", "space_group": "C2/c", "property": "point defect", "of": {"defect": "interstitial Al"}, "method": {"name": "r²SCAN supercell at one k-point, searched from several starting structures in PBEsol, corrected for its size, and set against HSE06's band edges", "program": "VASP 6.6.1, with our DFT code for the band edges and the permittivity, and pydefect 0.10.1 for the correction", "known_error": "This sort of defect wasn't checked systematically, but donors' levels deeper than 0.1 eV were 0.4 eV from measured ones on average, and anion vacancies' 0.6 eV; formation energies were 0.5 eV off for Schottky and Frenkel pairs, nearly all in halides, and a like calculation of neutral oxygen vacancies was 0.8 eV off."}, "notes": ["Charges from +3 to +1 were calculated, in a supercell of 96 atoms whose images lie 10.6 Å apart. There, at one mean-value k-point, away from Γ, VASP relaxed nine defect structures with PBEsol, and then, with r²SCAN, the best at each charge that the defect held. A relaxation stops, often at its first step in the second functional, once it is predicted to gain under 4 meV more in the first or 8 meV in the second, and that gain is counted. One that runs out of steps may have up to 50 meV left. The size correction (after Kumagai and Oba) uses a static permittivity of 5.8 to 9.1 by axis.", "The remaining notes are on the crystal's structure and ground state.", "The gap in r²SCAN is typically 20 to 30% too narrow, by our tests."], "caution": "Some of these results are doubtful; see the notes after them.", "values": {"host_band_gap_eV": 5.55, "stable_charges": [3, 1], "further_charges_may_be_stable": true, "transition_levels": [{"charges": "+3/+1", "above_valence_band_eV": 3.59, "below_conduction_band_eV": 1.96}], "formation_energy_with_fermi_level_at_valence_band_top_eV": {"+3": -7.51, "+2": -3.55, "+1": -0.33}, "formation_energy_with_fermi_level_in_mid_gap_eV": 0.81, "growth_for_these_energies": {"favours_the_defect": "most", "chemical_potentials_from_elements_at_0_K_eV": {"Al": 0.0}, "in_equilibrium_with": ["the phases into which the crystal would decompose, in its place", "elemental Al"]}, "opposite_growth": {"chemical_potentials_from_elements_at_0_K_eV": {"Al": -6.64}, "in_equilibrium_with": ["the phases into which the crystal would decompose, in its place", "O₂ gas at 1000 K and 1 bar", "solid SrAl₁₂O₁₉ from the Materials Project", "solid Sr₄Al₁₄O₂₅ from the Materials Project"], "adds_to_formation_energy_eV": 6.64}, "capture_of_a_carrier": {"charge_before": 1, "captures": "hole", "zero_phonon_line_eV": 3.22, "relaxation_energy_eV": 1.72, "mean_phonon_energy_meV": 55, "huang_rhys_factor": null, "classical_barrier_to_nonradiative_capture_eV": 0.33, "emission_peak_if_radiative_eV": 1.5, "emission_width_at_300_K_eV": 0.82}}, "structure": {"cell": {"a": 13.059, "b": 9.03, "c": 5.549, "beta": 106.18}, "sites": [["Sr", "4e", 0, 0.1894, 0.25], ["Al", "8f", 0.1215, 0.4402, 0.7654], ["Al", "8f", 0.1685, 0.0867, 0.7942], ["O", "4e", 0, 0.475, 0.25], ["O", "8f", 0.119, 0.0377, 0.045], ["O", "8f", 0.1249, 0.259, 0.6704], ["O", "8f", 0.1903, 0.445, 0.0971]], "relaxed_in": "r²SCAN", "starting_structure": "a measured one from the Crystallography Open Database"}, "ground_state": {"method": "r²SCAN", "program": "our DFT code", "energy_above_hull_meV_per_atom": 13, "magnetic_order": "none"}, "notes_on_the_results": {"notes": ["Aligned by the mean electrostatic potential, HSE06's valence-band top lies 0.84 eV below r²SCAN's, and its conduction-band bottom 0.23 eV above r²SCAN's, whose gap is 4.48 eV with the supercell's settings. Unless it is said below, a deep level stays put while those edges move, so its depth changes by that edge's shift.", "The level (+3/+1) takes more than one electron at once (negative U), and there the charge +2 lies 0.37 eV higher.", "At a charge of +3, it has 4 O at 1.79 to 1.84 Å, and one Al atom has moved 0.8 Å away from it. At a charge of +1, it has 2 O at 1.87 to 2.02 Å.", "These energies put the crystal 13 meV per atom above its competing phases of other formulas, which is within the functional's error, so it is taken as level with them, which narrows the chemical potentials' range or fixes them.", "At a charge of +1 the defect can capture a hole from the valence-band top, which frees 3.22 eV. The atoms then move, by 8.7 amu^½ Å in mass-weighted distance, and give 1.72 eV to phonons, so the emission peaks at 1.50 eV. Of that relaxation, 0.51 eV is the correction for the cell's size, mostly for the ions' polarisation beyond it. The motion and its forces are only those within the cell. By the forces that set off that motion, the phonons' mean energy is 55 meV, and so the Huang–Rhys factor is 31. That makes the band 0.73 eV wide at half its height in the cold, and 0.82 eV at 300 K. The two states' parabolas cross 0.33 eV up, which is the classical barrier to capture without light. Any error in HSE06's gap passes into these energies. This capture is at the level (+2/+1), 3.22 eV above the valence-band top and 2.33 eV below the conduction-band bottom. That isn't among the levels above, since the state at a charge of +2 misses being stable by 0.37 eV where it comes nearest. In that state, with one unpaired electron and 39% of the atoms' spin on one Al, it has 3 O at 1.86 to 1.91 Å. Stiff modes rule the phonons' mean energy, and far softer ones the atoms' motion, so that Huang–Rhys factor can't be trusted. The hole is taken from its band's edge, though by this method it first traps itself in this crystal, by 0.90 eV, which would lower the zero-phonon line by as much. In our tests in GaN, this method's emission peaks were 0.15 to 0.9 eV too low.", "No run was made at a negative charge, since the search stops where PBEsol shows no level of the defect's own for more electrons, so such a state isn't ruled out. No search was made for a distortion that traps its electron on the host's atoms, and one so light is taken to stay free.", "No charge more negative than +1 was calculated. The defect may rearrange again to take more carriers, so which of those are stable isn't known.", "These numbers aren't settled, and are only for information. With the Fermi level at the valence-band top, the formation energy came out at 5.09 eV at a charge of 0. Counted from the valence-band top, the runs put the level (+1/0) at 5.43 eV.", "O₂ is taken as no richer than at 1000 K and 1 bar, and all else is at 0 K. With the Fermi level less than 2.50 eV above the valence-band top its energy is below zero, so it would form until it had pushed the Fermi level back.", "The size correction reaches 2.3 eV, so the energy at a charge of +3 is less sure. Each charge's spin was chosen at a k-point that splits degenerate levels, and in PBEsol unless another came close there, so a higher one may be the true one. Only its likeliest places were calculated, so a lower one may have been missed. Only the nearest neighbours are listed, so longer bonds may be left out. HSE06 often makes so wide a gap too narrow, by a few tenths of an eV or, in the widest, by over 2 eV, so levels may lie further from one edge or both than is given, and one just inside the true gap may be missed. The edges' error also passes into the formation energies of charged states, and of those with a shallow or localised carrier."]}, "run_times": {"this_property": ["Our DFT code, r²SCAN single point (24 atoms, 32 k-points): 7 s on 4 vCPUs (AMD EPYC 9R45).", "Our DFT code, HSE06 single point (24 atoms, 24 k-points): 47 s on 16 vCPUs (AMD EPYC).", "Our DFT code, r²SCAN single point with band energies (24 atoms, 60 k-points, bands at 4 k-points): 12 s on 4 vCPUs (AMD EPYC).", "Our DFT code, r²SCAN DFPT Γ-point phonons, permittivity and Born charges with their ground state (24 atoms, 32 k-points, further k-points of its own for the field's response): 2.1 min on 4 vCPUs (Intel Xeon 6975P-C).", "pydefect, finite-size charge corrections, 14 runs: 2 to 4 s each on 4 vCPUs, summing to 32 s.", "Its runs, timed or not, include those on the perfect crystal, and any on an element, but not those behind its hull of competing phases."]}}